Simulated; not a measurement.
{"formula": "Ca2P", "space_group": "I4/mmm", "property": "band gap", "method": {"name": "HSE06, without phonons or spin–orbit coupling, but for the values that name the coupling", "program": "dft", "known_error": "In our tests on 27 semiconductors to which it gave under 1 eV, HSE06 missed the measured gap by 0.2 eV on average."}, "notes": ["The change that spin–orbit coupling makes to the gap is from HSE06 made self-consistent with it.", "Coordinates of k are in the reciprocal axes of the conventional cell."], "caution": "Some of these results are doubtful; see the notes after them.", "structure": {"cell": {"a": 4.442, "c": 15.423}, "sites": [["Ca", "4c", 0, 0.5, 0], ["Ca", "4e", 0, 0, 0.1802], ["P", "4e", 0, 0, 0.3661]], "relaxed_in": "r²SCAN+rVV10", "starting_structure": "a calculated one from the Open Quantum Materials Database"}, "values": {"band_gap_eV": 0.29, "gap_type": "direct", "valence_top_at": "zone-boundary point k = (0.5, 0.5, 0.5)", "conduction_bottom_at": "zone-boundary point k = (0.5, 0.5, 0.5)", "least_direct_gap_eV": 0.29, "band_gap_with_spin_orbit_eV": 0.29, "least_direct_gap_with_spin_orbit_eV": 0.29}, "ground_state": {"method": "r²SCAN+rVV10", "program": "dft", "energy_above_hull_meV_per_atom": 71, "band_gap_eV": 0.0, "magnetic_order": "none"}, "notes_on_the_results": {"notes": ["In so narrow a gap the coupling may have inverted the bands, which this calculation doesn't check."]}, "run_times": {"this_property": ["HSE06 single point with band energies, 2 runs (6 atoms, 147 k-points): 9 s (bands at 6 k-points) and 11 s (bands at 3 k-points) on 16 vCPUs (AMD EPYC).", "r²SCAN+SOC single point with band energies (6 atoms, 243 k-points, with a search for the band edges over many further k-points): 4 s on 16 vCPUs (AMD EPYC).", "HSE06+SOC single point with band energies, 2 runs (6 atoms, 147 k-points, bands at 3 k-points): 64 to 67 s each on 16 vCPUs (AMD EPYC).", "r²SCAN single point, 2 runs (6 atoms): 7 s (75 k-points) and 9 s (576 k-points) on 4 vCPUs (Intel Xeon).", "r²SCAN single point with band energies, 3 runs (6 atoms, 400 k-points): from 10 s (bands at 32 k-points) to 27 s (bands at 172 k-points) on 4 vCPUs (Intel Xeon), summing to 48 s.", "r²SCAN single point with band energies (6 atoms, 400 k-points, bands at 546 k-points): 11 s on 16 vCPUs (Intel Xeon).", "Together these used 49 vCPU-minutes."]}}